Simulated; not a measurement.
{"formula": "Rb2CdPH", "space_group": "P2_1/m", "property": "Bader charges", "method": {"name": "r²SCAN+rVV10, with Bader's analysis of the density", "program": "our DFT code", "known_error": "In our tests on over 100 crystals, our DFT code's and VASP's mean charges of an element differed by 0.01 e in the median, and by about 0.3 e at most, in perchlorates, where our DFT code's match a calculation with all the electrons."}, "notes": ["A Bader charge is not an oxidation state: in a salt it's usually smaller, and in an alloy it also counts how the atoms share the space.", "Our own script averages the atoms' charges, and gives any maximum of the density on a bond between two like atoms of a non-metal or metalloid to those atoms.", "The remaining notes are on the crystal's structure and ground state.", "The gap in r²SCAN+rVV10 is typically 20 to 30% too narrow, by our tests."], "values": {"mean_charges_e": {"Rb": 0.75, "Cd": 0.37, "P": -1.32, "H": -0.56}, "mean_basin_volumes_Å3": {"Rb": 30.6, "Cd": 25.4, "P": 41.0, "H": 15.2}}, "structure": {"cell": {"a": 7.311, "b": 4.353, "c": 9.49, "beta": 108.99}, "sites": [["Rb", "2e", 0.1644, 0.25, 0.4003], ["Rb", "2e", 0.2268, 0.25, 0.9521], ["Cd", "2e", 0.5376, 0.25, 0.7396], ["P", "2e", 0.6444, 0.25, 0.2938], ["H", "2e", 0.811, 0.25, 0.8224]], "relaxed_in": "r²SCAN+rVV10", "starting_structure": "a calculated one from the Alexandria database"}, "ground_state": {"method": "r²SCAN+rVV10", "program": "our DFT code", "energy_above_hull_meV_per_atom": 36, "magnetic_order": "none"}, "run_times": {"this_property": ["Our DFT code, r²SCAN+rVV10 single point with Bader charges (10 atoms, 140 k-points): 16 s on 16 vCPUs (Intel Xeon)."]}}